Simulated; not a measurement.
{"formula": "RbSr2SbO5", "space_group": "Immm", "property": "relaxed structure and formation energy", "method": {"name": "r²SCAN", "program": "dft", "known_error": "On oxides and halides in our tests, it missed measured formation enthalpies by 0.07 eV per atom and volumes by 1% on average. Its competing phases and elements may have used any of our builds. Put on one zero, their energies agreed within 0.13 meV per atom in nine of ten, but about one magnetic run in fifty ended in another state."}, "notes": ["A learned potential took the relaxation's first steps, and DFT finished it. No distortion of lower symmetry was looked for, except any that an order of spins or orbitals brings, so the crystal may be unstable against one.", "The values with spin–orbit coupling rest on a further run, with no atom moved. All the others leave it out.", "The hull is built from a list of measured and predicted phases of these elements, in the same method. Most of those were relaxed by a learned potential and then loosely by DFT, which in a few left the potential's cell as it was.", "A label such as O1 counts that element's sites, in the structure's order.", "The formation energy is relative to bcc Rb, fcc Sr (ferromagnetic in r²SCAN, unlike the real metal; the moments lower that metal by about 8 meV per Sr atom), rhombohedral Sb and O₂ molecules.", "Our list of phases has no other structure of this formula, so none was compared.", "The gap in r²SCAN is typically 20 to 30% too narrow, by our tests."], "values": {"formation_energy_eV_per_atom": -2.397, "energy_above_hull_meV_per_atom": 0, "cohesive_energy_eV_per_atom": 4.74, "band_gap_eV": 3.24, "gap_is_direct": false, "least_direct_gap_eV": 3.31, "density_g_per_cm3": 5.31, "volume_Å3_per_atom": 16.06, "magnetic_order": "none", "formation_energy_with_spin_orbit_eV_per_atom": -2.392, "band_gap_with_spin_orbit_eV": 3.25, "least_direct_gap_with_spin_orbit_eV": 3.32, "dimensions_of_bonding": 3, "is_polar": false, "nearest_neighbours_Å": {"Sb–O": 1.99, "Sr–O": 2.44, "Rb–O": 3.08}, "neighbours": {"Rb": "10 O (8 at 3.08 and 2 at 3.14 Å)", "Sr": "7 O (2 at 2.44, 1 at 2.55 and 4 at 2.66 Å)", "Sb": "6 O (4 at 1.99 and 2 at 2.03 Å) [SbO₆ octahedron, angles 85 to 95°]", "O1": "2 Sb at 2.03 Å (180° apart), 2 Sr at 2.55 Å and 2 Rb at 3.14 Å", "O2": "1 Sb at 1.99 Å, 3 Sr (1 at 2.44 and 2 at 2.66 Å) and 2 Rb at 3.08 Å"}, "shortest_distances_of_other_pairs_Å": {"Sr–Sb": 3.26, "Rb–Sr": 3.73, "Rb–Sb": 3.74, "Sr–Sr": 3.78}, "lowest_mixture_of_other_formulas": [{"formula": "Sr6Sb2O11", "space_group": "P1", "share_of_atoms": 0.704, "formation_energy_eV_per_atom": -2.655, "structure_is_by_analogy": true}, {"formula": "Rb3SbO4", "space_group": "Pnma", "share_of_atoms": 0.296, "formation_energy_eV_per_atom": -1.695, "structure_is_from": "Alexandria"}], "energy_above_that_mixture_meV_per_atom": -27}, "structure": {"cell": {"a": 4.056, "b": 6.274, "c": 11.362}, "sites": [["Rb", "2a", 0, 0, 0], ["Sr", "4j", 0.5, 0, 0.2752], ["Sb", "2c", 0.5, 0.5, 0], ["O", "2d", 0.5, 0, 0.5], ["O", "8l", 0, 0.214, 0.3703]], "relaxed_in": "r²SCAN", "before_relaxation": {"source": "a guess, made by putting other elements into another crystal's structure, and relaxing or resizing it with learned potentials", "space_group": "Immm", "cell": {"a": 4.073, "b": 6.268, "c": 11.328}, "sites": [["Rb", "2a", 0, 0, 0], ["Sr", "4j", 0.5, 0, 0.276], ["Sb", "2c", 0.5, 0.5, 0], ["O", "2d", 0.5, 0, 0.5], ["O", "8l", 0, 0.2139, 0.3697]]}}, "notes_on_the_results": {"notes": ["Through its 7 O, Sr shares faces with 2 Sb, edges with 6 Sr, and corners with 1 Sr and 2 Sb. Through its 6 O, Sb shares faces with 4 Sr, and corners with 4 Sr and 2 Sb (Sb–O–Sb 180°). That count leaves out Rb.", "The relaxed crystal is itself among the listed phases, one built by analogy with a form of RbSr₂BiO₅.", "No moments survive from a start with parallel spins.", "The band gap is indirect, from the zone-boundary point k = (0.5, 0, 0.5) to Γ. The least direct gap lies at Γ. Here k is in the reciprocal axes of the conventional cell."]}, "run_times": {"relaxation_and_ground_state": ["The learned potential PET-MAD, first guess at the structure, which DFT may not use (9 atoms): 10 s on 4 vCPUs (Intel Xeon).", "r²SCAN single point, 3 runs (9 atoms): from 8 s (48 k-points) to 15 s (300 k-points) on 4 vCPUs (Intel Xeon), summing to 34 s.", "r²SCAN relaxation (9 atoms, 72 k-points, 4 steps): 10 s on 4 vCPUs (Intel Xeon).", "r²SCAN single point with band energies, 3 runs (9 atoms, 72 k-points): from 10 s (bands at 26 k-points) to 16 s (bands at 97 k-points) on 4 vCPUs (Intel Xeon), summing to 37 s.", "r²SCAN+SOC single point with band energies (9 atoms, 48 k-points, bands at 11 k-points): 20 s on 4 vCPUs (Intel Xeon).", "Together these used 7.4 vCPU-minutes."]}}